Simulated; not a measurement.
{"film": "amorphous InGaZnO₄ of low density (5.53 g/cm³)", "defect": "one added H", "method": "Plane-wave PAW DFT in VASP 6.6.1, with the potentials In_d, Ga_d_GW, Zn, O and H, at 450 eV, in a periodic amorphous cell of about 72 metal atoms, made self-consistent at the one k-point (¼, ¼, ¼). Each run begins with a rough one in PBEsol, which in a charged cell gives a BRMIX warning, as it starts from neutral atoms. Every run is a single point at a structure that r²SCAN relaxed in our DFT code, in a cell that a learned potential had quenched. A defect's structure is a minimum from a search about one site. It needn't be the lowest there, nor its charge the stable one. The cell has one defect for about 100 O, and a uniform background cancels any charge. Its O are matched to the perfect film's by the least movement, which also names any vacant site, and a distance from the defect is from the nearest of that site and its H. The O K edge is the absorption of X-rays by one O's 1s electron, in the dipole approximation, as the mean of three polarisations. The cell is made self-consistent, without spin, with a whole 1s electron or half of one taken from that O and from the cell, in the meta-GGA r²SCAN or LAK. With that density held, the empty levels are found at four special k-points. A line's energy is its level, plus the cost in total energy of the whole hole in the same functional, plus one constant for each method, which puts crystalline ZnO's highest peak at 537.6 eV, the median of seven published spectra, which span 1.1 eV. Lines are Gaussians, 1 eV wide at half height, and there are no vibrations or excitations of a second electron. Everything is for 528 to 548 eV. The edge is where the cross-section first reaches 0.25 Mb, the mean energy is weighted by it, and a peak is a maximum that stands out by 3% of the highest. An initial-state shift is the depth of r²SCAN's 1s level with no hole, less the mean in the perfect cell. For that, the levels of the half of the atoms that lie furthest from the defect are aligned with the perfect cell's. The O is the hydroxyl's, or at a vacancy the one within 4 Å whose level the vacancy changes most, up or down. It's compared with the O at the same site of the perfect film. A film's spectrum would be the mean over all its O. The initial-state shifts aren't corrected for the charged defect's periodic images or background. In, Ga and Zn count as bonded to O within 2.65, 2.35 and 2.5 Å, and to H within 2.45, 2.2 and 2.25, and H to O within 1.3.", "film's_making": "The film is modelled by 8 cubic, periodic and stoichiometric cells of 168 atoms, with no surface and no hydrogen of their own. A learned potential cooled each from a melt, at 10 K/ps from 1,900 to 700 K, in a swollen box that it then released, which left it less dense, with wider voids. r²SCAN relaxed the cells to zero pressure, though a cube keeps a shear stress of about 1 GPa, and aged them: it put a vacancy (neutral, and +2) or a proton at each O, or a hydride beside each metal atom, relaxed, undid that and relaxed again, and kept any form that was over 0.04 eV lower with no O–O or metal–metal bond. A wider search can still find lower ones. A sputtered or ALD film isn't made so, and its structure may differ.", "known_errors": "At three sites in r²SCAN with a whole hole, a 3×3×3 mesh in place of the four k-points changed the cross-section by 1% on average, and moved the edge and peaks by at most 0.1 eV, though a faint peak can come or go. No larger cell was tried, and no second code has repeated a spectrum.", "lab_check": "Six measured peaks of crystalline β-Ga₂O₃, In₂O₃ and Mg(OH)₂ were compared with our nearest ones. On the scale that we had fixed beforehand, from the highest peaks of ZnO and MgO, r²SCAN's with a whole hole were 1.0 eV off on average, or 30% of the peaks' spacing, which misses our bar of 15%. That matched different peaks of MgO, so after seeing the spectra we set the scale here on ZnO alone. On it the miss is 0.5 eV (15%) with a whole hole in either functional, which is no fresh test. Half a hole does as well on the oxides, but gives no separate first peak in the hydroxide. The heights weren't checked, and we found no measured spectrum of a film like these or of a defect.", "series": "O K edges: added H atoms in amorphous InGaZnO₄ of low density (5.53 g/cm³)", "cell": {"name": "cell 8, site 88", "atoms_with_no_defect": "In24 Ga24 Zn24 O96", "side_Å": 13.19, "film's_density_g/cm³": 5.53}, "charge": "+1", "hydrogen_is": "a hydroxyl", "atoms_within_4_Å_of_the_defect_or_described_below,_by_their_numbers_in_this_cell,_xyz_in_Å": "H 168: 0.00 0.00 0.00; O 86: 0.31 0.93 0.06; O 141: -1.11 -1.53 0.50; Zn 66: -0.53 1.53 1.91; Ga 47: 2.14 1.21 -0.52; Zn 59: -0.83 2.01 -1.31; Ga 33: -0.17 -1.70 2.03; O 105: 0.35 -0.01 2.90; Zn 62: -0.67 -2.78 -1.00; O 88: 1.53 -2.16 1.56; O 73: -0.47 1.04 -2.93; O 92: -2.33 0.72 1.99; O 156: 3.12 -0.05 0.40; O 143: 2.28 1.18 -2.31; Zn 54: -3.00 -1.45 1.13; O 113: -1.81 -1.85 -2.39; O 95: -2.65 2.15 -0.93; O 130: 1.21 -3.15 -1.14; In 9: 2.65 -0.59 2.40; Ga 30: -3.39 1.47 0.59; O 107: 0.27 3.61 -1.11; O 163: -1.12 3.29 1.54; Ga 24: -1.58 -0.31 -3.45; O 104: 3.01 2.61 0.25", "O": "atom 86", "is": "a hydroxyl's O", "neighbours_(and_how_many_O_each_metal_has)": "Ga at 1.94 Å (4 O), Zn at 2.08 Å (4 O), Zn at 2.11 Å (4 O); H at 0.986 Å", "from_the_defect_Å": 0.99, "in_the_perfect_film": "Ga at 1.81 Å (4 O), Zn at 1.93 Å (4 O), Zn at 1.93 Å (4 O)", "moved_from_there_Å": 0.12, "initial-state_shift_in_r²SCAN_eV": 1.89, "of_which_the_change_from_the_perfect_film_eV": 2.06, "absorption_in_the_perfect_film": {"cross-section_in_Mb_at_every_0.5_eV_from_528_eV": {"r²SCAN, whole hole": "0.00 0.00 0.00 0.00 0.00 0.01 0.03 0.08 0.18 0.35 0.57 0.75 0.83 0.92 0.93 0.92 0.95 0.96 1.13 1.17 0.89 0.66 0.58 0.51 0.47 0.46 0.42 0.37 0.34 0.35 0.36 0.33 0.32 0.31 0.30 0.30 0.31 0.32 0.34 0.37 0.40", "r²SCAN, half a hole": "0.00 0.00 0.00 0.00 0.00 0.02 0.05 0.11 0.19 0.31 0.45 0.58 0.66 0.75 0.83 0.92 0.94 1.01 1.35 1.51 1.21 0.99 0.85 0.74 0.69 0.65 0.57 0.50 0.47 0.47 0.43 0.39 0.38 0.37 0.35 0.35 0.37 0.38 0.40 0.42 0.43", "LAK, whole hole": "0.00 0.00 0.00 0.00 0.00 0.01 0.04 0.10 0.22 0.40 0.61 0.73 0.78 0.89 0.92 0.94 0.91 0.91 1.09 1.12 0.86 0.64 0.56 0.48 0.44 0.43 0.39 0.35 0.34 0.35 0.35 0.32 0.30 0.30 0.29 0.29 0.31 0.32 0.33 0.36 0.38"}, "peaks_in_eV_(and_Mb)": {"r²SCAN, whole hole": "537.3 (1.20)", "r²SCAN, half a hole": "537.4 (1.52)", "LAK, whole hole": "535.6 (0.95), 537.3 (1.15)"}, "edge_eV": {"r²SCAN, whole hole": 532.24, "r²SCAN, half a hole": 532.26, "LAK, whole hole": 532.11}, "mean_energy_eV": {"r²SCAN, whole hole": 538.46, "r²SCAN, half a hole": 538.89, "LAK, whole hole": 538.39}}, "absorption_with_the_defect": {"cross-section_in_Mb_at_every_0.5_eV_from_528_eV": {"r²SCAN, whole hole": "0.00 0.00 0.00 0.00 0.00 0.00 0.00 0.00 0.00 0.00 0.01 0.03 0.10 0.24 0.54 0.92 1.16 1.32 1.52 1.59 1.49 1.36 1.23 1.03 0.88 0.73 0.64 0.63 0.58 0.48 0.39 0.34 0.31 0.30 0.30 0.27 0.25 0.25 0.27 0.28 0.27", "r²SCAN, half a hole": "0.00 0.00 0.00 0.00 0.00 0.00 0.00 0.00 0.00 0.00 0.01 0.04 0.10 0.21 0.37 0.55 0.67 0.76 0.93 1.17 1.39 1.49 1.60 1.60 1.37 1.14 1.08 1.03 0.91 0.75 0.64 0.54 0.50 0.46 0.39 0.34 0.31 0.32 0.34 0.34 0.32", "LAK, whole hole": "0.00 0.00 0.00 0.00 0.00 0.00 0.00 0.00 0.00 0.00 0.01 0.04 0.11 0.27 0.60 0.96 1.13 1.29 1.52 1.51 1.37 1.29 1.19 1.01 0.88 0.75 0.64 0.61 0.57 0.47 0.38 0.32 0.29 0.30 0.30 0.27 0.24 0.25 0.26 0.27 0.27"}, "peaks_in_eV_(and_Mb)": {"r²SCAN, whole hole": "537.4 (1.59)", "r²SCAN, half a hole": "539.2 (1.62)", "LAK, whole hole": "537.2 (1.55)"}, "edge_eV": {"r²SCAN, whole hole": 534.52, "r²SCAN, half a hole": 534.65, "LAK, whole hole": 534.45}, "mean_energy_eV": {"r²SCAN, whole hole": 539.33, "r²SCAN, half a hole": 540.18, "LAK, whole hole": 539.3}}, "change_from_the_perfect_film_eV": {"edge": {"r²SCAN, whole hole": 2.28, "r²SCAN, half a hole": 2.4, "LAK, whole hole": 2.33}, "mean energy": {"r²SCAN, whole hole": 0.87, "r²SCAN, half a hole": 1.3, "LAK, whole hole": 0.91}}, "run_times": ["r²SCAN ground state, with core levels and field gradients, in VASP, 2 runs (168 to 169 atoms): 898 to 925 s each on 16 vCPUs (AMD EPYC).", "r²SCAN single point with a core hole, and its absorption at that density, in VASP, 2 runs (168 to 169 atoms): 2,265 to 3,058 s each on 16 vCPUs (AMD EPYC).", "r²SCAN single point with half a core hole, and its absorption at that density, in VASP, 2 runs (168 to 169 atoms): 2,396 to 2,639 s each on 16 vCPUs (AMD EPYC, Intel Xeon).", "LAK single point with a core hole, and its absorption at that density, in VASP, 2 runs (168 to 169 atoms): 2,294 to 2,394 s each on 16 vCPUs (Intel Xeon).", "LAK ground state, with core levels and field gradients, in VASP, 2 runs (168 to 169 atoms): 992 to 1,311 s each on 16 vCPUs (Intel Xeon)."]}